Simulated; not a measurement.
{"formula": "IrO2", "space_group": "P4_2/mnm", "property": "relaxed structure and ground state", "method": {"name": "PBE+D3", "program": "dft", "in_general": "The crystal is relaxed with density functional theory in a plane-wave PAW code, using PBE+D3, with spin. That is PBE, a GGA functional, with the D3(BJ) correction for dispersion forces. DFT starts from a learned potential's guess (PET-MAD or PET-OMat) where that lies near the starting structure, and from the starting structure too where the guess goes far. A few collinear magnetic orders are tried wherever a moment survives, and the relaxation keeps the starting symmetry unless such an order lowers it. All this is at 0 K, for perfectly ordered crystals, without zero-point energy, spin–orbit coupling or a Hubbard U."}, "values": {"volume_Å3_per_atom": 10.72, "density_g_per_cm3": 11.58, "formation_energy_eV_per_atom": -0.793, "band_gap_eV": 0.0, "magnetic_order": "none"}, "structure": {"cell": {"a": 4.503, "c": 3.172}, "sites": [["Ir", "2a", 0, 0, 0], ["O", "4f", 0.3086, 0.3086, 0]], "relaxed_in": "PBE+D3", "starting_structure": "a measured one from the Crystallography Open Database", "before_relaxation": {"space_group": "P4_2/mnm", "cell": {"a": 4.505, "c": 3.159}, "sites": [["Ir", "2a", 0, 0, 0], ["O", "4f", 0.3077, 0.3077, 0]]}}, "measured": ["Measured at an unlisted temperature: a = 4.505 Å and c = 3.159 Å (Bolzan et al., Acta Crystallographica B, 1997; COD 2101854). The relaxed volume is 0.3% larger. In the measured cell, the relaxed fractional coordinates put every atom within 0.01 Å of its measured place."], "notes_on_the_results": {"notes": ["Relaxed IrO₂: space group P4_2/mnm, 6 atoms in the primitive cell, 10.72 Å³ per atom, 11.58 g/cm³", "Neighbours: Ir has 6 O (2 at 1.97 and 4 at 2.00 Å) [IrO₆ octahedron, angles 75 to 105°]. O has 3 Ir (1 at 1.97 and 2 at 2.00 Å). The shortest Ir–Ir distance is 3.17 Å.", "Formation energy: −0.793 eV per atom, from fcc Ir (space group Fm-3m) and O₂ molecules.", "Magnetism: no moments. No lower state came from starting with parallel or opposed spins. The first, coarse run had moments, which died in the relaxation.", "Band gap (PBE+D3): none, so it is a metal. The density of states at the Fermi level, averaged over about 0.1 eV, is 0.49 per eV per atom."]}, "run_times": {"this_calculation": ["PBE+D3 single point, 13 runs: from 3 s (6 atoms, 175 k-points, spin-polarised) to 8 s (12 atoms, 150 k-points, spin-polarised, light settings) on 4 vCPUs, summing to 58 s.", "PBE+D3 relaxation, 2 runs (6 atoms, 588 k-points, spin-polarised, 6 steps): 7 s each on 4 vCPUs (AMD EPYC).", "PBE+D3 single point with band energies (6 atoms, 648 k-points, bands at 312 k-points): 4 s on 4 vCPUs (AMD EPYC).", "s-dftd3, D3 dispersion energies at several volumes (6 atoms): 1 s on 4 vCPUs (AMD EPYC).", "Together these used 5.1 vCPU-minutes."]}}